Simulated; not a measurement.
{"formula": "BaZnSbF", "space_group": "P4/nmm", "property": "surface energy and work function", "of": {"face": "(1 0 2)", "termination": "ZnF, with Sb at 0.56 Å beneath it as cut"}, "method": {"name": "r²SCAN on a slab", "program": "dft", "known_error": "In our r²SCAN tests, work functions were 0.2 eV too low on average and up to 0.7 (37 faces of 16 crystals), and five elements' mean surface energies within 21% of measurement; compounds' are untested."}, "notes": ["Those differ slightly, which adds to the error of any difference between the runs, and can by itself fail a check.", "The surface stress is rough: in our test on one face of a metal, it went from 0.8 to 1.9 N/m with the mesh and the thickness.", "The cut breaks 6.8 Ba–Sb (3.63 Å), 3.4 Ba–F (2.66 Å), 3.4 Zn–Sb (2.75 Å) and 3.4 Zn–Zn (3.14 Å) bonds per nm², for the two new faces together.", "The slab is bare and stoichiometric. A learned potential (PET-OMat) chose its cut and starting positions, from which r²SCAN relaxed it. A reconstruction may have been missed, and no other thickness was tried.", "The values leave out spin–orbit coupling."], "caution": "The crystal's structure or ground state is in some doubt; see the notes after the results.", "structure": {"origin_choice": 2, "cell": {"a": 4.445, "c": 9.798}, "sites": [["Ba", "2c", 0.25, 0.25, 0.351], ["Zn", "2a", 0.75, 0.25, 0], ["Sb", "2c", 0.25, 0.25, 0.8349], ["F", "2b", 0.75, 0.25, 0.5]], "relaxed_in": "r²SCAN", "starting_structure": "a measured one from the Crystallography Open Database", "slab": {"atoms": 32, "thickness_A": 13.2, "surface_cell": {"a": 4.44, "b": 13.23, "gamma": 90.0}}}, "values": {"surface_energy_J_per_m2": 0.4, "work_function_eV": 3.26, "tensile_surface_stress_averaged_over_directions_N_per_m": 0.7, "outer_atoms_move_out_from_slab_middle_A": {"Zn": -0.41, "F": -0.13}}, "ground_state": {"method": "r²SCAN", "program": "dft", "energy_above_hull_meV_per_atom": 0, "magnetic_order": "none"}, "notes_on_the_results": {"notes": ["The slab has a gap of 0.16 eV, at whose middle the Fermi level is taken.", "The remaining notes are on the crystal's structure and ground state.", "The ground state's bands, in r²SCAN, touch or overlap only slightly, and that functional can close a real gap."]}, "run_times": {"this_property": ["The learned potential PET-OMat, first guess at the structure, which DFT may not use (8 atoms): 7 s on 4 vCPUs (AMD EPYC).", "The learned potential PET-OMat, screening and relaxations of candidate slabs, 3 runs (at most 112 atoms): from 25 s (1 face) to 3.0 min (13 faces) on 16 vCPUs, summing to 3.9 min.", "r²SCAN relaxation in a fixed cell, 2 runs (cell with vacuum, 5 steps): 38 s (24 atoms, 36 k-points) and 44 s (32 atoms, 27 k-points) on 16 vCPUs (AMD EPYC).", "r²SCAN single point, 4 runs: from 15 s (16 atoms, 567 k-points) to 43 s (32 atoms, 65 k-points, cell with vacuum) on 16 vCPUs (AMD EPYC), summing to 1.9 min.", "r²SCAN single point (8 atoms, 1,170 k-points): 41 s on 4 vCPUs (AMD EPYC).", "r²SCAN single point with band energies, 2 runs (bands at 21 k-points, cell with vacuum): 44 s (24 atoms, 78 k-points) and 61 s (32 atoms, 65 k-points) on 16 vCPUs (AMD EPYC).", "r²SCAN relaxation in a fixed cell (32 atoms, 36 k-points, cell with vacuum, 6 steps): 5.8 min on 16 vCPUs (AMD EPYC).", "r²SCAN single point (32 atoms, 81 k-points, cell with vacuum): 86 s on 16 vCPUs (AMD EPYC).", "Together these used 4.3 vCPU-hours.", "These runs were for 3 cuts of its faces together."]}}